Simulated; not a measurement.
{"material": "amorphous Hf₀.₇Ta₀.₃O₂.₁₅ on Si₃Ge", "family": "amorphous insulators on silicon, germanium and other cubic channels", "design": {"channel": "Si3Ge", "host": "Hf", "guest": "Ta", "share": 0.3, "nitrogen": 0}, "what": "one periodic stack of amorphous Hf₀.₇Ta₀.₃O₂.₁₅ and Si₃Ge(001), with two interfaces", "formula": "Hf24Ta10Ge24O89Si64", "method": "A stack is periodic, with two abrupt interfaces on Si₃Ge(001), and has no native oxide, interlayer, hydrogen or fixed charge. The insulator has just enough extra anions to take the electrons of the faces' cut bonds. The channel is an unstrained, ordered cell of eight atoms, and not a random alloy. The insulator was melted and quenched between the faces by the learned potential PET-MAD, with every mass set to 25 u, under restraints that keep the channel whole, its back bonds free of anions, the anions apart and the film unpolarised. Then r²SCAN relaxed it for up to about eight steps at one k-point, with the channel's inner planes held, and lined up the two sides by the potentials at their atoms. The insulator's edges are medians over 6 cells of the glass alone, which PET-MAD quenched and r²SCAN relaxed. They are from PBE0 with 1/ε∞ of exact exchange, in one snapshot of PET-MAD's zero-point and 300 K vibrations. The channel's edges are HSE06's at r²SCAN's lattice, with the valence edge raised as spin–orbit coupling raises r²SCAN's. The code is our DFT code, but for the channel's lattice and spin–orbit shift and the glass's ε∞, which are VASP's.", "check_against_measurements": {"summary": "This method failed its check, against internal photoemission from one group on 12 channels and photoemission from seven groups on silicon. Between channels, a change in the insulator's conduction edge over the channel's valence edge was 0.68 eV off (root mean square), where 0.5 was allowed and predicting no change gives 0.70. A change of insulator was 0.69 eV off for electrons, against 0.64, and 0.87 for holes, against 0.92. Without silica, both were about twice as far off as predicting no change. Against internal photoemission, the conduction edges of insulators other than silica lay 0.5 eV too low on silicon, on average, and 0.5 eV too high on germanium. Barriers for holes were 0.7 eV too high on average, and Al₂O₃'s and HfO₂'s on silicon 0.9 to 2.3 eV too high. Nine of the alloy channels weren't compared, SiGe among them. The channel's gap, which the barrier for electrons subtracts, is unchecked, as are the density, the permittivity and the bonds.", "properties": {}}, "caveats": ["The potential feels no long-range field, and it sets where the ions near the interface end up, and so the interface's dipole. Melting eight pairs again in r²SCAN moved their mean barriers by up to 0.7 eV, and the standard errors leave that out.", "A stack has a gap if r²SCAN gives it over 0.3 eV at its one k-point. The others are averaged in, and the mean is unsound if they are the majority.", "By our own rule, a cell is partly crystallised if its cations' strongest Bragg peak is over half a perfect crystal's. Glassy ones have 0.15 to 0.4 of it, and some lie between.", "The hybrid's gaps of these glasses can miss those of real films by about 2 eV either way. Silica's is 9.9 eV against a measured 8.9 (Afanas'ev and Stesmans, 2000)."], "against_photoemission": "This very pair wasn't compared. In the check's HfO₂ on Si, the insulator's conduction edge over the channel's valence edge is 0.65 eV below the median of 3 series of measurements (whose values span 0.1 eV), and the barrier for holes is 1.12 eV above the median of 6 series of measurements (whose values span 0.6 eV). In the check's Hf₀.₇Si₀.₃O₂ on Si, the insulator's conduction edge over the channel's valence edge is 0.37 eV below the median of 2 series of measurements (whose values span 0.5 eV), and the barrier for holes is 1.20 eV above the median of 2 series of measurements (whose values span 0.6 eV). In the check's Hf₀.₉Si₀.₁O₂ on Si, the insulator's conduction edge over the channel's valence edge is 0.25 eV below one group's measured value, and the barrier for holes is 0.63 eV above one group's measured value. This design may miss by another amount.", "this_stack": {"electron_barrier_ev": 2.005, "hole_barrier_ev": 2.841, "r2scan_gap_at_one_k_point_ev": 1.049}, "mean_of_all_stacks": {"electron_barrier_ev": 1.363, "hole_barrier_ev": 3.481, "percent_with_a_gap": 90.0}, "partly_crystallised": false, "strongest_bragg_peak_of_the_cations": 0.244, "mean_atom_of_the_channel_faces": {"bonds_to_insulator_anions": 1.938, "bonds_to_insulator_cations": 0.0, "bonds_along_the_face": 0.125, "share_with_under_four_bonds": 0.0}, "largest_force_left_ev_angstrom": 0.877, "quench_ps": 13.8, "structure_from_learned_potential": {"lattice_angstrom": [[10.99, 0.0, 0.0], [0.0, 10.99, 0.0], [0.0, 0.0, 29.728]], "sites_fractional": [["Si", 0.9434, 0.9964, 0.486], ["Si", 0.3075, 0.3013, 0.4637], ["Si", 0.0378, 0.5351, 0.4623], ["Si", 0.2433, 0.7422, 0.4652], ["Si", 0.5118, 0.0341, 0.4695], ["Si", 0.735, 0.2215, 0.4636], ["Si", 0.4527, 0.4723, 0.4627], ["Si", 0.7668, 0.7631, 0.4695], ["Ge", 0.1329, 0.3748, 0.4202], ["Si", 0.386, 0.1415, 0.4178], ["Ge", 0.1333, 0.8762, 0.4166], ["Si", 0.3738, 0.6282, 0.416], ["Ge", 0.624, 0.3771, 0.422], ["Si", 0.8825, 0.1142, 0.4197], ["Ge", 0.6137, 0.8706, 0.4248], ["Si", 0.8813, 0.6332, 0.4198], ["Si", 0.0019, 0.2477, 0.3731], ["Ge", 0.2571, 0.0117, 0.3717], ["Si", 0.0004, 0.7532, 0.3703], ["Ge", 0.2502, 0.5016, 0.369], ["Si", 0.5066, 0.2565, 0.3695], ["Ge", 0.7473, 0.9937, 0.373], ["Si", 0.5004, 0.7511, 0.3715], ["Ge", 0.7536, 0.5036, 0.3732], ["Si", 0.1236, 0.1264, 0.3235], ["Si", 0.3764, 0.3736, 0.3235], ["Si", 0.1236, 0.6264, 0.3235], ["Si", 0.3764, 0.8736, 0.3235], ["Si", 0.6236, 0.1264, 0.3235], ["Si", 0.8764, 0.3736, 0.3235], ["Si", 0.6236, 0.6264, 0.3235], ["Si", 0.8764, 0.8736, 0.3235], ["Si", 0.9986, 0.0014, 0.2783], ["Si", 0.2514, 0.2486, 0.2783], ["Si", 0.9986, 0.5014, 0.2783], ["Si", 0.2514, 0.7486, 0.2783], ["Si", 0.4986, 0.0014, 0.2783], ["Si", 0.7514, 0.2486, 0.2783], ["Si", 0.4986, 0.5014, 0.2783], ["Si", 0.7514, 0.7486, 0.2783], ["Ge", 0.1236, 0.3736, 0.2321], ["Si", 0.3764, 0.1264, 0.2321], ["Ge", 0.1236, 0.8736, 0.2321], ["Si", 0.3764, 0.6264, 0.2321], ["Ge", 0.6236, 0.3736, 0.2321], ["Si", 0.8764, 0.1264, 0.2321], ["Ge", 0.6236, 0.8736, 0.2321], ["Si", 0.8764, 0.6264, 0.2321], ["Si", 0.9986, 0.2486, 0.1848], ["Ge", 0.2514, 0.0014, 0.1848], ["Si", 0.9986, 0.7486, 0.1848], ["Ge", 0.2514, 0.5014, 0.1848], ["Si", 0.4986, 0.2486, 0.1848], ["Ge", 0.7514, 0.0014, 0.1848], ["Si", 0.4986, 0.7486, 0.1848], ["Ge", 0.7514, 0.5014, 0.1848], ["Si", 0.1236, 0.1264, 0.1386], ["Si", 0.3764, 0.3736, 0.1386], ["Si", 0.1236, 0.6264, 0.1386], ["Si", 0.3764, 0.8736, 0.1386], ["Si", 0.6236, 0.1264, 0.1386], ["Si", 0.8764, 0.3736, 0.1386], ["Si", 0.6236, 0.6264, 0.1386], ["Si", 0.8764, 0.8736, 0.1386], ["Si", 0.9949, 0.0019, 0.0931], ["Si", 0.2529, 0.2498, 0.0921], ["Si", 0.9972, 0.4978, 0.0931], ["Si", 0.2532, 0.7468, 0.0965], ["Si", 0.4982, 0.0024, 0.091], ["Si", 0.7523, 0.2467, 0.093], ["Si", 0.4991, 0.5, 0.0913], ["Si", 0.7464, 0.7486, 0.0909], ["Ge", 0.1154, 0.3634, 0.0465], ["Si", 0.3836, 0.1391, 0.0437], ["Ge", 0.1197, 0.8638, 0.0529], ["Si", 0.3675, 0.6257, 0.0479], ["Ge", 0.6232, 0.3667, 0.0458], ["Si", 0.8714, 0.1219, 0.0449], ["Ge", 0.6145, 0.8673, 0.0422], ["Si", 0.8665, 0.6143, 0.0466], ["Si", 0.9877, 0.2481, 0.9977], ["Ge", 0.2601, 0.9843, 0.0094], ["Si", 0.0031, 0.7315, 0.0078], ["Ge", 0.2122, 0.5242, 0.0027], ["Si", 0.5199, 0.2479, 0.9917], ["Ge", 0.7203, 0.0211, 0.9954], ["Si", 0.4652, 0.7556, 0.9974], ["Ge", 0.7716, 0.4577, 0.9935], ["O", 0.449, 0.8727, 0.7619], ["O", 0.6292, 0.1239, 0.4796], ["O", 0.2346, 0.053, 0.5673], ["Ta", 0.0931, 0.0442, 0.7347], ["Hf", 0.3328, 0.8812, 0.9132], ["Ta", 0.3809, 0.7001, 0.7155], ["O", 0.0129, 0.9724, 0.7853], ["O", 0.2346, 0.0641, 0.7702], ["Hf", 0.5321, 0.5058, 0.8017], ["O", 0.2992, 0.8013, 0.5096], ["O", 0.5174, 0.8962, 0.9019], ["O", 0.7066, 0.7221, 0.9111], ["Hf", 0.6283, 0.5683, 0.6821], ["Hf", 0.2518, 0.6795, 0.8105], ["O", 0.232, 0.5204, 0.5759], ["O", 0.1953, 0.7651, 0.9217], ["O", 0.0071, 0.4802, 0.5116], ["Ta", 0.095, 0.4033, 0.7492], ["O", 0.0509, 0.4541, 0.8918], ["O", 0.9285, 0.8265, 0.9772], ["O", 0.0595, 0.1777, 0.9596], ["O", 0.0912, 0.7285, 0.839], ["O", 0.7183, 0.4569, 0.9361], ["O", 0.7112, 0.4484, 0.8276], ["Hf", 0.1081, 0.2513, 0.6445], ["O", 0.1558, 0.5373, 0.7748], ["O", 0.0453, 0.1963, 0.7091], ["Hf", 0.3577, 0.4138, 0.9055], ["Hf", 0.3879, 0.0038, 0.721], ["Hf", 0.3255, 0.2209, 0.7975], ["O", 0.8815, 0.8873, 0.8638], ["O", 0.0086, 0.1169, 0.6153], ["O", 0.4746, 0.6906, 0.9488], ["O", 0.2139, 0.0053, 0.9519], ["O", 0.14, 0.6385, 0.4761], ["O", 0.8059, 0.8395, 0.7588], ["Hf", 0.3889, 0.3397, 0.686], ["Ta", 0.6438, 0.3465, 0.6114], ["Hf", 0.5403, 0.7116, 0.8838], ["O", 0.2115, 0.0048, 0.6881], ["O", 0.6118, 0.1375, 0.9768], ["O", 0.5189, 0.2948, 0.5716], ["Hf", 0.0151, 0.3225, 0.8516], ["O", 0.934, 0.386, 0.7939], ["Hf", 0.8571, 0.8091, 0.6934], ["O", 0.8022, 0.6265, 0.7152], ["O", 0.3014, 0.2642, 0.5165], ["O", 0.1862, 0.8531, 0.6044], ["O", 0.0753, 0.9486, 0.5028], ["O", 0.4482, 0.5185, 0.6971], ["O", 0.7597, 0.6803, 0.6388], ["O", 0.0486, 0.3014, 0.5705], ["O", 0.4841, 0.3402, 0.9514], ["Ta", 0.7024, 0.3614, 0.883], ["O", 0.8774, 0.6387, 0.8011], ["O", 0.3731, 0.8729, 0.9851], ["O", 0.4537, 0.1022, 0.8076], ["Hf", 0.7809, 0.7719, 0.5795], ["O", 0.7635, 0.935, 0.6658], ["O", 0.454, 0.0331, 0.6018], ["O", 0.5503, 0.2935, 0.663], ["O", 0.5525, 0.513, 0.6151], ["O", 0.2919, 0.2626, 0.6284], ["O", 0.3674, 0.7697, 0.8572], ["O", 0.792, 0.3838, 0.5813], ["Hf", 0.8746, 0.2241, 0.5671], ["O", 0.0855, 0.1654, 0.872], ["Ta", 0.2069, 0.1588, 0.9157], ["Hf", 0.905, 0.5479, 0.6562], ["O", 0.6527, 0.4891, 0.749], ["O", 0.5416, 0.0311, 0.691], ["O", 0.6402, 0.9504, 0.824], ["O", 0.4265, 0.3697, 0.7911], ["O", 0.342, 0.052, 0.8876], ["O", 0.202, 0.3718, 0.7009], ["Ta", 0.1171, 0.6214, 0.903], ["Ta", 0.8244, 0.5111, 0.7683], ["O", 0.6585, 0.895, 0.5852], ["O", 0.0057, 0.6983, 0.6722], ["O", 0.3744, 0.2044, 0.7274], ["O", 0.2518, 0.5243, 0.9445], ["O", 0.9533, 0.6807, 0.9095], ["O", 0.5053, 0.5111, 0.8734], ["Hf", 0.3526, 0.8983, 0.5652], ["O", 0.7408, 0.7024, 0.518], ["O", 0.7473, 0.4384, 0.6619], ["O", 0.6051, 0.6902, 0.8188], ["O", 0.0876, 0.6268, 0.9825], ["O", 0.0159, 0.9067, 0.7018], ["O", 0.9329, 0.8563, 0.5887], ["O", 0.8096, 0.2672, 0.5064], ["O", 0.5683, 0.7216, 0.7136], ["Hf", 0.3715, 0.1794, 0.5706], ["O", 0.2642, 0.2871, 0.9483], ["O", 0.8518, 0.8817, 0.4808], ["O", 0.6048, 0.2228, 0.8777], ["O", 0.036, 0.4192, 0.6383], ["O", 0.3028, 0.277, 0.866], ["O", 0.9095, 0.0642, 0.5342], ["Hf", 0.0617, 0.9761, 0.573], ["O", 0.4633, 0.5269, 0.5141], ["Ta", 0.8426, 0.8167, 0.9191], ["Hf", 0.536, 0.0531, 0.8616], ["Hf", 0.4129, 0.5706, 0.5749], ["O", 0.1426, 0.2912, 0.7956], ["O", 0.4261, 0.74, 0.5856], ["Hf", 0.6199, 0.8297, 0.776], ["O", 0.3644, 0.8481, 0.6804], ["O", 0.8905, 0.3511, 0.9822], ["O", 0.8493, 0.2879, 0.8782], ["O", 0.4037, 0.6195, 0.7769], ["O", 0.2635, 0.6491, 0.6729], ["O", 0.7638, 0.9631, 0.9426], ["O", 0.7245, 0.1751, 0.6092], ["Hf", 0.6308, 0.022, 0.6327], ["Hf", 0.1684, 0.8098, 0.6699], ["O", 0.956, 0.5935, 0.5906], ["Ta", 0.0671, 0.4768, 0.5714], ["Hf", 0.9461, 0.8189, 0.8091], ["O", 0.9484, 0.4644, 0.7199], ["O", 0.2329, 0.7652, 0.7481], ["O", 0.4385, 0.0149, 0.5162], ["O", 0.2514, 0.5539, 0.863]]}, "structure_after_r2scan": {"lattice_angstrom": [[10.99, 0.0, 0.0], [0.0, 10.99, 0.0], [0.0, 0.0, 29.728]], "sites_fractional": [["Si", 0.9439, 0.0084, 0.4791], ["Si", 0.3084, 0.2973, 0.4628], ["Si", 0.032, 0.5237, 0.461], ["Si", 0.2442, 0.7236, 0.4648], ["Si", 0.5159, 0.0183, 0.4616], ["Si", 0.7244, 0.2174, 0.4604], ["Si", 0.4505, 0.4663, 0.4621], ["Si", 0.7731, 0.7705, 0.4657], ["Ge", 0.1308, 0.367, 0.4201], ["Si", 0.3844, 0.1371, 0.4169], ["Ge", 0.1407, 0.8738, 0.4239], ["Si", 0.3773, 0.6215, 0.4153], ["Ge", 0.621, 0.3771, 0.4213], ["Si", 0.8742, 0.1219, 0.4163], ["Ge", 0.6203, 0.8659, 0.4194], ["Si", 0.8831, 0.6329, 0.4191], ["Si", 0.0005, 0.2481, 0.3712], ["Ge", 0.2534, 0.0087, 0.3723], ["Si", 0.0035, 0.7576, 0.3723], ["Ge", 0.2482, 0.4984, 0.3689], ["Si", 0.5046, 0.2546, 0.3689], ["Ge", 0.7483, 0.9946, 0.3701], ["Si", 0.4989, 0.7473, 0.3698], ["Ge", 0.7532, 0.5039, 0.3727], ["Si", 0.1236, 0.1264, 0.3235], ["Si", 0.3764, 0.3736, 0.3235], ["Si", 0.1236, 0.6264, 0.3235], ["Si", 0.3764, 0.8736, 0.3235], ["Si", 0.6236, 0.1264, 0.3235], ["Si", 0.8764, 0.3736, 0.3235], ["Si", 0.6236, 0.6264, 0.3235], ["Si", 0.8764, 0.8736, 0.3235], ["Si", 0.9986, 0.0014, 0.2783], ["Si", 0.2514, 0.2486, 0.2783], ["Si", 0.9986, 0.5014, 0.2783], ["Si", 0.2514, 0.7486, 0.2783], ["Si", 0.4986, 0.0014, 0.2783], ["Si", 0.7514, 0.2486, 0.2783], ["Si", 0.4986, 0.5014, 0.2783], ["Si", 0.7514, 0.7486, 0.2783], ["Ge", 0.1236, 0.3736, 0.2321], ["Si", 0.3764, 0.1264, 0.2321], ["Ge", 0.1236, 0.8736, 0.2321], ["Si", 0.3764, 0.6264, 0.2321], ["Ge", 0.6236, 0.3736, 0.2321], ["Si", 0.8764, 0.1264, 0.2321], ["Ge", 0.6236, 0.8736, 0.2321], ["Si", 0.8764, 0.6264, 0.2321], ["Si", 0.9986, 0.2486, 0.1848], ["Ge", 0.2514, 0.0014, 0.1848], ["Si", 0.9986, 0.7486, 0.1848], ["Ge", 0.2514, 0.5014, 0.1848], ["Si", 0.4986, 0.2486, 0.1848], ["Ge", 0.7514, 0.0014, 0.1848], ["Si", 0.4986, 0.7486, 0.1848], ["Ge", 0.7514, 0.5014, 0.1848], ["Si", 0.1236, 0.1264, 0.1386], ["Si", 0.3764, 0.3736, 0.1386], ["Si", 0.1236, 0.6264, 0.1386], ["Si", 0.3764, 0.8736, 0.1386], ["Si", 0.6236, 0.1264, 0.1386], ["Si", 0.8764, 0.3736, 0.1386], ["Si", 0.6236, 0.6264, 0.1386], ["Si", 0.8764, 0.8736, 0.1386], ["Si", 0.9962, 0.0003, 0.0937], ["Si", 0.2539, 0.2491, 0.0925], ["Si", 0.9992, 0.4962, 0.0928], ["Si", 0.2564, 0.7451, 0.096], ["Si", 0.5005, 0.9986, 0.091], ["Si", 0.7555, 0.2449, 0.0935], ["Si", 0.5018, 0.4989, 0.092], ["Si", 0.7476, 0.7471, 0.0907], ["Ge", 0.1189, 0.3624, 0.0457], ["Si", 0.3839, 0.1349, 0.0446], ["Ge", 0.1192, 0.8613, 0.0535], ["Si", 0.3772, 0.6267, 0.0468], ["Ge", 0.6281, 0.3674, 0.0472], ["Si", 0.8762, 0.1216, 0.045], ["Ge", 0.6186, 0.8658, 0.0408], ["Si", 0.8686, 0.6138, 0.0462], ["Si", 0.9854, 0.2524, 0.9974], ["Ge", 0.2548, 0.9854, 0.0114], ["Si", 0.0105, 0.7257, 0.0078], ["Ge", 0.2255, 0.5194, 0.0046], ["Si", 0.53, 0.2362, 0.9967], ["Ge", 0.7314, 0.016, 0.9966], ["Si", 0.4674, 0.7612, 0.995], ["Ge", 0.772, 0.46, 0.9938], ["O", 0.4528, 0.912, 0.7626], ["O", 0.6236, 0.1153, 0.4764], ["O", 0.2346, 0.0411, 0.5561], ["Ta", 0.082, 0.0637, 0.7401], ["Hf", 0.3273, 0.8848, 0.9169], ["Ta", 0.3733, 0.7035, 0.7119], ["O", 0.9674, 0.0406, 0.7862], ["O", 0.2132, 0.0815, 0.7795], ["Hf", 0.5266, 0.5151, 0.8005], ["O", 0.2848, 0.7717, 0.5135], ["O", 0.5123, 0.9321, 0.9144], ["O", 0.7192, 0.7297, 0.9092], ["Hf", 0.627, 0.5834, 0.6804], ["Hf", 0.2483, 0.7169, 0.8101], ["O", 0.2212, 0.5247, 0.5737], ["O", 0.1953, 0.765, 0.9214], ["O", 0.9966, 0.4748, 0.5113], ["Ta", 0.0956, 0.4339, 0.7513], ["O", 0.0652, 0.4424, 0.8978], ["O", 0.9479, 0.8171, 0.9729], ["O", 0.0539, 0.1834, 0.9575], ["O", 0.0964, 0.807, 0.8186], ["O", 0.713, 0.4643, 0.9362], ["O", 0.7112, 0.4654, 0.8248], ["Hf", 0.098, 0.2655, 0.646], ["O", 0.1545, 0.5727, 0.7728], ["O", 0.0427, 0.2098, 0.7096], ["Hf", 0.3738, 0.3923, 0.9119], ["Hf", 0.3867, 0.0078, 0.7127], ["Hf", 0.32, 0.226, 0.7971], ["O", 0.8829, 0.9015, 0.8623], ["O", 0.013, 0.1163, 0.6189], ["O", 0.4765, 0.7158, 0.9428], ["O", 0.2074, 0.006, 0.9529], ["O", 0.1398, 0.6201, 0.4734], ["O", 0.7754, 0.8704, 0.7571], ["Hf", 0.3932, 0.3558, 0.7023], ["Ta", 0.6305, 0.3552, 0.6128], ["Hf", 0.5598, 0.7767, 0.881], ["O", 0.1972, 0.0025, 0.6939], ["O", 0.6226, 0.1315, 0.9788], ["O", 0.5037, 0.2984, 0.5754], ["Hf", 0.0121, 0.3316, 0.8524], ["O", 0.941, 0.4213, 0.7969], ["Hf", 0.8442, 0.824, 0.6946], ["O", 0.7947, 0.643, 0.7148], ["O", 0.2977, 0.2631, 0.516], ["O", 0.1727, 0.8668, 0.6114], ["O", 0.0808, 0.9482, 0.4769], ["O", 0.4448, 0.5388, 0.6938], ["O", 0.7525, 0.6928, 0.6385], ["O", 0.0312, 0.3091, 0.5751], ["O", 0.4956, 0.3274, 0.9554], ["Ta", 0.6902, 0.3774, 0.8818], ["O", 0.8704, 0.6736, 0.7981], ["O", 0.3649, 0.8722, 0.9881], ["O", 0.4621, 0.129, 0.8107], ["Hf", 0.788, 0.7654, 0.5752], ["O", 0.7734, 0.9495, 0.6592], ["O", 0.4542, 0.0383, 0.5915], ["O", 0.5426, 0.3162, 0.6677], ["O", 0.5506, 0.5204, 0.6123], ["O", 0.2705, 0.2526, 0.628], ["O", 0.3747, 0.7947, 0.8576], ["O", 0.7784, 0.3847, 0.5805], ["Hf", 0.8616, 0.2284, 0.5642], ["O", 0.0838, 0.1726, 0.8694], ["Ta", 0.1978, 0.1577, 0.9158], ["Hf", 0.8994, 0.5618, 0.6568], ["O", 0.6473, 0.5069, 0.7482], ["O", 0.5341, 0.0368, 0.68], ["O", 0.6101, 0.9224, 0.8376], ["O", 0.417, 0.3813, 0.7716], ["O", 0.3317, 0.0554, 0.8865], ["O", 0.2046, 0.3878, 0.7037], ["Ta", 0.1254, 0.6104, 0.9094], ["Ta", 0.8206, 0.5355, 0.7711], ["O", 0.662, 0.8877, 0.5803], ["O", 0.9901, 0.7228, 0.6686], ["O", 0.3606, 0.1914, 0.7268], ["O", 0.2706, 0.5174, 0.9454], ["O", 0.9706, 0.6818, 0.9008], ["O", 0.509, 0.4576, 0.8673], ["Hf", 0.3593, 0.895, 0.5578], ["O", 0.7443, 0.7058, 0.5135], ["O", 0.7445, 0.4521, 0.661], ["O", 0.5942, 0.6889, 0.82], ["O", 0.0962, 0.6179, 0.983], ["O", 0.0063, 0.8991, 0.7209], ["O", 0.9338, 0.8621, 0.5752], ["O", 0.7935, 0.2605, 0.5054], ["O", 0.5635, 0.7357, 0.7148], ["Hf", 0.3546, 0.1858, 0.573], ["O", 0.273, 0.2733, 0.9505], ["O", 0.8487, 0.8952, 0.4783], ["O", 0.6113, 0.2249, 0.8809], ["O", 0.0359, 0.4409, 0.6393], ["O", 0.3056, 0.2823, 0.8656], ["O", 0.945, 0.0775, 0.5287], ["Hf", 0.0648, 0.9848, 0.5774], ["O", 0.4596, 0.523, 0.5134], ["Ta", 0.8585, 0.8198, 0.9161], ["Hf", 0.5236, 0.0696, 0.8669], ["Hf", 0.4042, 0.5734, 0.5728], ["O", 0.1457, 0.3216, 0.7969], ["O", 0.4265, 0.7409, 0.5851], ["Hf", 0.6038, 0.8296, 0.7757], ["O", 0.3669, 0.8483, 0.6759], ["O", 0.8895, 0.3547, 0.9803], ["O", 0.8422, 0.3107, 0.8746], ["O", 0.3995, 0.637, 0.7763], ["O", 0.245, 0.6534, 0.6738], ["O", 0.7792, 0.9604, 0.9437], ["O", 0.7159, 0.1758, 0.6056], ["Hf", 0.6313, 0.0191, 0.6244], ["Hf", 0.1552, 0.8164, 0.6759], ["O", 0.938, 0.6016, 0.5887], ["Ta", 0.0553, 0.4849, 0.5715], ["Hf", 0.936, 0.865, 0.8014], ["O", 0.9446, 0.4857, 0.7213], ["O", 0.2409, 0.7871, 0.744], ["O", 0.4496, 0.962, 0.505], ["O", 0.2278, 0.5887, 0.8592]]}, "definitions": "The barrier for holes is the channel's valence edge less the insulator's, and that for electrons is the insulator's conduction edge less the channel's. By our own rule, the glass's valence edge passes over one filled level for every 20 anions, which in oxides usually puts it 0.2 to 0.7 eV under the highest, and with nitrogen can put it further. Its conduction edge passes over up to as many empty levels that are spread over fewer than ten atoms.", "run_times": ["r²SCAN and HSE06 on the channel's crystal in our DFT code (8 atoms): 120 s on 16 vCPUs (Intel Xeon).", "melt, quench and vibrations of the glass with PET-MAD, 6 runs (104 atoms): 1,465 to 3,469 s each on 4 vCPUs (AMD EPYC, Intel Xeon).", "r²SCAN relaxation of the glass in our DFT code, 6 runs (104 atoms): 164 to 480 s each on 16 vCPUs (AMD EPYC).", "levels of the glass in our DFT code, once with HSE06 and twice with dielectric-dependent PBE0, 6 runs (104 atoms): 425 to 805 s each on 16 vCPUs (AMD EPYC, Intel Xeon).", "melt and quench of the insulator on the channel with PET-MAD, 10 runs (211 atoms): 519 to 1,513 s each on 16 vCPUs (AMD EPYC, Intel Xeon).", "r²SCAN relaxation of the stack in our DFT code, 10 runs (211 atoms): 161 to 414 s each on 16 vCPUs (AMD EPYC, Intel Xeon)."]}